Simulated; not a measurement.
{"formula": "AuIn2", "space_group": "Fm-3m", "property": "the elastic constants, and the bulk, shear and Young's moduli", "method": {"name": "small strains, starting from the crystal as relaxed in optB88-vdW", "program": "VASP 6.6.1", "run_in": "optB88-vdW", "as_run": ["VASP strained the relaxed crystal, in optB88-vdW."], "in_general": "The cell is strained slightly along each independent direction, its atoms are relaxed, and the elastic constants are read from the stresses, in the ground state's own method and magnetic order. The moduli are Hill's means for a dense polycrystal at 0 K. They say how a perfect crystal gives at first, and nothing of when it yields or breaks. Our DFT code, VASP or ABINIT gives the forces and stresses, and our own scripts fit the constants to them. Outside our DFT code they also relax the atoms, and they correct VASP's stress for its cutoff."}, "notes": ["VASP strained the relaxed crystal, in optB88-vdW."], "values": {"bulk_modulus_in_GPa": 53, "shear_modulus_in_GPa": 16, "Young's_modulus_in_GPa": 45}, "structure": {"cell": {"a": 6.693}, "sites": [["Au", "4a", 0, 0, 0], ["In", "8c", 0.25, 0.25, 0.25]], "relaxed_in": "optB88-vdW", "starting_structure": "a measured one from the Crystallography Open Database"}, "notes_on_the_results": {"notes": ["Elastic constants in GPa (atoms relaxed under strains of about 2%): C₁₁ = 74.2, C₁₂ = 43.0, C₄₄ = 16.9.", "A polycrystal, by Hill's mean: bulk modulus 53.4 GPa, shear modulus 16.4 GPa, Young's modulus 44.5 GPa, Poisson's ratio 0.36."]}, "run_times": {"this_calculation": ["The learned potential PET-OMat, finite-difference Hessian to precondition DFT's relaxation, 2 runs (3 atoms): 12 to 14 s each on 4 vCPUs (Intel Xeon).", "VASP, optB88-vdW relaxation in a fixed cell for the elastic constants, 2 runs (3 atoms, 16×16×16 k-mesh, 3 steps): 6.7 to 6.9 min each on 16 vCPUs.", "Together these used 3.6 vCPU-hours."]}}